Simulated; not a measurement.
{"formula": "Na(C2H5O2N)(NO3)", "space_group": "Cc", "property": "band gap under pressure", "method": {"name": "r²SCAN, from cells of slightly less and more volume with the shape and atoms relaxed, at 0 K", "program": "dft", "known_error": "In our tests of r²SCAN on nine mostly stiff crystals without moments, the gap's dE/d ln V was on average 1.0 eV from the measured one and its dE/dP 7 meV per GPa, though a soft crystal's error per GPa can be many times that."}, "notes": ["The remaining notes are on the crystal's structure and ground state.", "The gap in r²SCAN is typically 20 to 30% too narrow, by our tests."], "caution": "Some of these results are doubtful; see the notes after them.", "values": {"gap_slope_with_pressure_meV_per_GPa": 15.6, "gap_slope_with_log_volume_eV": -0.34, "least_direct_gap_slope_with_log_volume_eV": -0.38, "hydrostatic_bulk_modulus_GPa": 22.0}, "structure": {"cell": {"a": 14.257, "b": 5.23, "c": 9.041, "beta": 119.05}, "sites": [["Na", "4a", 0, 0.2454, 0], ["C", "4a", 0.2216, 0.3073, 0.7894], ["C", "4a", 0.2416, 0.4084, 0.2853], ["O", "4a", 0.0083, 0.0333, 0.277], ["O", "4a", 0.1835, 0.2959, 0.1479], ["O", "4a", 0.3158, 0.3088, 0.4169], ["O", "4a", 0.4831, 0.2378, 0.9551], ["O", "4a", 0.4901, 0.0542, 0.7456], ["N", "4a", 0.2855, 0.1978, 0.9607], ["N", "4a", 0.4938, 0.2529, 0.8253], ["H", "4a", 0.1369, 0.271, 0.7438], ["H", "4a", 0.2436, 0.2099, 0.7039], ["H", "4a", 0.2473, 0.2233, 0.0324], ["H", "4a", 0.2989, 0.0034, 0.9513], ["H", "4a", 0.3584, 0.2875, 1.0208]], "relaxed_in": "r²SCAN", "starting_structure": "a measured one from the Crystallography Open Database"}, "ground_state": {"method": "r²SCAN", "program": "dft", "energy_above_hull_meV_per_atom": 343, "band_gap_eV": 3.88, "magnetic_order": "none"}, "notes_on_the_results": {"notes": ["With 2% less and more volume (steps of 0.02 in ln V), and the shape and atoms relaxed, the pressure changes by +0.46 and −0.42 GPa, which is a bulk modulus of 22.0 GPa. Each 1% of volume changes a by 0.40%, b by 0.10% and c by 0.49%, and the angles too.", "The r²SCAN gap changes by +9 meV when squeezed and by −5 meV when stretched, so dE/d ln V is −0.34 eV and dE/dP is 15.6 meV per GPa. The two sides differ, so that slope is rough.", "The least direct gap changes by +10 meV when squeezed and by −5 meV when stretched, so its dE/d ln V is −0.38 eV and its dE/dP is 17.1 meV per GPa. The two sides differ, so that slope is rough.", "A slope of under 1 eV in the volume is within the method's error, so even its sign is unsure."]}, "run_times": {"this_property": ["r²SCAN relaxation in a fixed cell, 7 runs (30 atoms, 144 k-points): from 18 s (5 steps) to 39 s (8 steps) on 16 vCPUs (AMD EPYC), summing to 3.3 min.", "r²SCAN single point with band energies, 3 runs (30 atoms, 36 k-points): from 8 s (bands at 50 k-points) to 10 s (bands at 47 k-points) on 16 vCPUs (AMD EPYC), summing to 27 s.", "Together these used 60 vCPU-minutes."]}}